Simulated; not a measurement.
{"formula": "Cd3BeS4", "space_group": "P-43m", "property": "point defect", "of": {"defect": "N on S's site"}, "method": {"name": "HSE06 supercell at one k-point, with the atoms held where r²SCAN left them after a search in PBEsol, and corrected for its size", "program": "VASP 6.6.1, with our DFT code for the band gap and the permittivities, and pydefect 0.10.1 for the correction"}, "notes": ["VASP then ran HSE06 on six of the defect's structures and on the perfect cell, with the atoms held. Those are the states that were stable in r²SCAN or might become so, and the hybrid hasn't tested any other charge. The valence-band top is the perfect cell's highest level, moved by r²SCAN's step from its k-point to the true top, and the gap of 2.8 eV is HSE06's by our DFT code.", "The remaining notes are on the crystal's structure and ground state.", "The gap in r²SCAN is typically 20 to 30% too narrow, by our tests."], "caution": "Some of these results are doubtful; see the notes after them.", "values": {"host_band_gap_eV": 2.76, "stable_charges": [3, 2, 1, -1], "transition_levels": [{"charges": "+3/+2", "above_valence_band_eV": 0.42, "below_conduction_band_eV": 2.33}, {"charges": "+2/+1", "above_valence_band_eV": 0.63, "below_conduction_band_eV": 2.13}, {"charges": "+1/-1", "above_valence_band_eV": 0.79, "below_conduction_band_eV": 1.97}]}, "structure": {"cell": {"a": 5.616}, "sites": [["Cd", "3c", 0, 0.5, 0.5], ["Be", "1a", 0, 0, 0], ["S", "4e", 0.2216, 0.2216, 0.2216]], "relaxed_in": "r²SCAN", "starting_structure": "a calculated one from the Alexandria database"}, "ground_state": {"method": "r²SCAN", "program": "our DFT code", "energy_above_hull_meV_per_atom": 51, "magnetic_order": "none"}, "notes_on_the_results": {"notes": ["Charges from +3 to −1 were calculated, in a supercell of 48 atoms whose images lie 9.7 Å apart. There, at one mean-value k-point, away from Γ, VASP relaxed 19 defect structures with PBEsol, and then, with r²SCAN, the best at each charge that the defect held. A relaxation stops, often at its first step in the second functional, once it is predicted to gain under 4 meV more in the first or 8 meV in the second, and that gain is counted. One that runs out of steps may have up to 50 meV left. The size correction (after Kumagai and Oba) uses a static permittivity of 9.0.", "As the Fermi level rises through the gap, the defect's charge goes from +3 to +2, then +1, then −1. (+3/+2) lies 0.42 eV above the valence-band top and 2.33 eV below the conduction-band bottom. (+2/+1) lies 0.63 eV above the valence-band top and 2.13 eV below the conduction-band bottom. (+1/−1) lies 0.79 eV above the valence-band top and 1.97 eV below the conduction-band bottom. It takes more than one electron at once (negative U), and there the charge 0 lies 0.11 eV higher.", "Counting from the valence-band top, the study from r²SCAN's energies, in the same gap, has (+3/+2) at 0.38 eV; (+2/0) at 0.56 eV; (0/−1) at 0.76 eV.", "At a charge of −1, it has 1 Be at 1.63 Å and 3 Cd at 2.19 Å, where S had 1 Be at 2.16 Å and 3 Cd at 2.54 Å. At a charge of +1, it has 1 Be at 1.66 Å, 1 S at 1.79 Å and 2 Cd at 2.31 Å, where S had 1 Be at 2.16 Å and 3 Cd at 2.54 Å (of which 1 Cd is now 4.06 Å away), and lies 1.0 Å off the site, and one S atom has moved 0.8 Å towards the defect's site. At a charge of +2, with one unpaired electron and 67% of the atoms' spin on one N, it has 1 Be at 1.65 Å, 1 S at 1.67 Å and 1 Cd at 2.35 Å, where S had 1 Be at 2.16 Å and 3 Cd at 2.54 Å (of which 2 Cd are now 3.67 to 4.33 Å away), and lies 1.4 Å off the site. At a charge of +3, with two unpaired electrons and 61% of the atoms' spin on one N, it has 1 S at 1.54 Å and 1 Be at 1.63 Å, where S had 1 Be at 2.16 Å and 3 Cd at 2.54 Å (of which 3 Cd are now 4.35 to 5.26 Å away), and lies 2.7 Å off the site.", "Each charge's spin was chosen at a k-point that splits degenerate levels, and in PBEsol unless another came close there, so a higher one may be the true one. At a charge of +3 it has moved so far that it is really an interstitial beside a vacancy. Only the nearest neighbours are listed, so longer bonds may be left out.", "The charge +2 is stable by only 0.11 eV, which is within this method's error, so it may not be stable at all. HSE06 often makes so wide a gap too narrow, by a few tenths of an eV or, in the widest, by over 2 eV, so levels may lie further from one edge or both than is given, and one just inside the true gap may be missed."], "on_the_method": {"known_error": "Only two deep acceptors' levels were checked, which were 0.06 and 0.13 eV deeper than measured."}}, "run_times": {"this_property": ["Our DFT code, r²SCAN single point (8 atoms, 54 k-points): 6 s on 4 vCPUs (AMD EPYC).", "Our DFT code, HSE06 single point with band energies (8 atoms, 54 k-points, bands at 2 k-points): 23 s on 16 vCPUs (AMD EPYC).", "Our DFT code, r²SCAN single point with band energies (8 atoms, 5×5×5 k-mesh, bands at 4 k-points): 6 s on 4 vCPUs (AMD EPYC).", "Our DFT code, r²SCAN DFPT Γ-point phonons, permittivity and Born charges with their ground state (8 atoms, 5×5×5 k-mesh, further k-points of its own for the field's response): 24 s on 16 vCPUs (AMD EPYC).", "pydefect, finite-size charge corrections, 29 runs: 2 to 3 s each on 4 vCPUs, summing to 63 s.", "Its runs, timed or not, include those on the perfect crystal, and the semilocal search for the defect's structures."]}}